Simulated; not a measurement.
{"formula": "Ca2MgSi2O7", "space_group": "P-42_1m", "property": "the electronic and static permittivities, Born charges and optical vibrations at Γ", "method": {"name": "the dielectric response, starting from the crystal as relaxed in PBE", "program": "our DFT code", "run_in": "PBE", "as_run": ["Our DFT code calculated the response to a field and the vibrations at Γ by perturbation theory in PBE, for the relaxed crystal."], "by_quantity": ["birefringence: PBE, of the electrons alone, at long wavelengths; in size", "refractive index: PBE, of the electrons alone, at long wavelengths"], "in_general": "Perturbation theory gives the electronic permittivity and, except in most magnets, the Born charges. Where it can't take the ground state's functional, another stands in. Harmonic vibrations give the ions' part. Against measurements, r²SCAN's electronic permittivity was typically 5% off (HSE06's 2%), at worst 31% high or 66% low, and the top frequency 3%. Across 120 crystals, r²SCAN's static permittivity was typically 4% off below 20, and 21% above. Our DFT code gives the electrons' response and force constants. A repeat uses VASP. Our own scripts take slopes where runs give only forces or Berry phases, impose symmetry and sum rules, find the modes, and apply Gonze and Lee's formulas."}, "notes": ["Our DFT code calculated the response to a field and the vibrations at Γ by perturbation theory in PBE, for the relaxed crystal."], "caution": "Some of these results are doubtful; see the notes after them.", "structure": {"cell": {"a": 7.899, "c": 5.051}, "sites": [["Ca", "4e", 0.1705, 0.6705, 0.498], ["Mg", "2a", 0, 0, 0], ["Si", "4e", 0.359, 0.859, 0.0696], ["O", "2c", 0, 0.5, 0.8129], ["O", "4e", 0.3569, 0.8569, 0.7501], ["O", "8f", 0.0821, 0.1847, 0.7806]], "relaxed_in": "PBE", "starting_structure": "a calculated one from the Materials Project"}, "values": {"electronic_permittivity": 2.89, "static_permittivity": 12.9, "refractive_index": 1.7, "birefringence": 0.012, "lowest_optical_vibration_at_Γ_in_cm⁻¹": -13, "highest_vibration_at_Γ_without_the_longitudinal_shift_in_cm⁻¹": 974, "highest_vibration_at_Γ_with_the_longitudinal_shift_in_cm⁻¹": 1050}, "notes_on_the_results": {"notes": ["Electronic permittivity ε∞, with the ions held: 2.88 in the plane of a and b and 2.92 along c, with a mean of 2.89. Well below the gap and above the vibrations, the mean gives a refractive index of 1.700, and the birefringence is 0.012, with the higher index for a field along c.", "Born charges in e, as means over directions: Ca +2.43 (principal values +2.10, +2.42 and +2.77), Mg +1.94 (principal values +1.60, +2.11 and +2.11), Si +2.78, O1 −1.89 (principal values −2.84, −1.54 and −1.30), O2 −1.75 (principal values −2.26, −1.59 and −1.39), O3 −1.74 (principal values −2.03, −1.69 and −1.51).", "Static permittivity, with the ions free and the cell held: 15.3 in the plane of a and b and 7.99 along c, with a mean of 12.9. Of the 10.0 that the ions add to the mean, 5.35 comes from the vibration at 111 cm⁻¹ (kinetic energy 45% O and 45% Ca) and 0.82 from that at 58 cm⁻¹ (53% O and 33% Ca). No mean frequency of the polar vibrations is given, since the lowest vibration came out imaginary.", "Optical vibrations at Γ, without the longitudinal shift, run from 13i to 974 cm⁻¹, and number 69. The lowest one's kinetic energy is 51% Ca and 46% O, and the highest one's 70% O and 29% Si. With the field that a long polar wave brings, the highest frequency in any direction is 1050 cm⁻¹, and that vibration's kinetic energy is 52% O and 48% Si.", "The lowest frequency is too near zero to tell whether the crystal would distort, since for such a vibration a real one under 26 cm⁻¹ can't be told from an imaginary one.", "By site, the lowest vibration's kinetic energy is 51% Ca, 27% O3 and 19% O2."], "on_the_method": {"caveats": ["No mean frequency of the polar vibrations is given, since the lowest vibration came out imaginary.", "The lowest frequency is too near zero to tell whether the crystal would distort, since for such a vibration a real one under 26 cm⁻¹ can't be told from an imaginary one."]}}, "run_times": {"this_calculation": ["Our DFT code, PBE DFPT Γ-point phonons, permittivity and Born charges with their ground state (24 atoms, 45 k-points): 1.8 min on 16 vCPUs (AMD EPYC)."]}}